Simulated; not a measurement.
{"formula": "Cu2Te2O5Cl2", "space_group": "P-4", "property": "phonon spectrum", "method": {"name": "harmonic phonons by finite displacements in r²SCAN", "program": "The DFT code for the forces and phonopy 4.13 for the interpolation, with our own scripts for the force constants and sums", "known_error": "In our tests of r²SCAN on magnetic insulators, mostly with a U, the highest optical frequency at Γ, without any longitudinal shift, was typically 1% from the measured one and at worst 35% (17 crystals), and the entropy, which lacks the spins' part, up to 22% too low (4)."}, "notes": ["The force constants are from frozen waves at 6 distinct wavevectors, on a superlattice that is at least 12 Å across.", "The LO–TO splitting is from Born charges and ε∞ found by perturbation theory with PBEsol+U, on the crystal as relaxed in PBEsol+U, with a U of 7 eV on Cu, so the longitudinal modes and the highest frequency are less sure than the rest.", "The optical frequencies at Γ are without the shift of the longitudinal modes.", "The sums over the modes are given whether or not the crystal survives to each temperature, and leave out anharmonicity, thermal expansion and the spins' part.", "An instability between the calculated wavevectors could be missed, as could a weak one to a uniform strain.", "The Debye temperature is that of a Debye spectrum with the same mean frequency, and can lie far from the usual one, which rests on the sound waves.", "The dispersion's lines are in the reciprocal axes of the conventional cell, and run from Γ up to the wave that doubles the primitive cell. A point with * is interpolated, which is least sure for the lowest branches, and can make a real mode imaginary. At ζ = 0 the longitudinal modes have their shift for that direction.", "The values leave out spin–orbit coupling.", "The remaining notes are on the crystal's structure and ground state.", "r²SCAN can choose the wrong magnetic order, or give one to a crystal that really has none."], "caution": "The crystal's structure or ground state is in some doubt; see the notes after the results.", "structure": {"cell": {"a": 7.695, "c": 6.322}, "sites": [["Cu", "4h", 0.0419, 0.2286, 0.1543], ["Te", "4h", 0.1454, 0.3256, 0.6391], ["Cl", "4h", 0.2698, 0.4044, 0.1845], ["O", "2g", 0, 0.5, 0.7733], ["O", "4h", 0.0302, 0.7331, 0.4442], ["O", "4h", 0.0799, 0.1678, 0.8579]], "relaxed_in": "r²SCAN", "starting_structure": "a measured one from the Crystallography Open Database"}, "values": {"has_imaginary_modes": false, "highest_frequency_cm-1": 772, "optical_frequencies_at_gamma_cm-1": [53, 62, 62, 78, 78, 78, 85, 88, 88, 88, 93, 105, 119, 119, 120, 126, 126, 131, 131, 151, 157, 158, 158, 169, 181, 183, 183, 209, 209, 218, 219, 250, 260, 260, 277, 286, 294, 296, 296, 337, 337, 350, 356, 414, 438, 448, 448, 464, 465, 476, 476, 490, 522, 617, 631, 631, 646, 646, 662, 721, 731, 755, 755], "highest_longitudinal_frequency_at_gamma_cm-1": 766, "frequencies_at_zone_boundary_cm-1": {"X": [27, 29, 46, 49, 58, 69, 70, 72, 76, 82, 85, 92, 92, 95, 106, 114, 120, 121, 126, 127, 134, 135, 141, 150, 160, 167, 171, 173, 187, 198, 211, 214, 214, 228, 242, 258, 260, 279, 286, 295, 297, 299, 337, 342, 351, 354, 418, 421, 448, 459, 466, 466, 478, 478, 516, 525, 615, 631, 635, 647, 662, 682, 722, 723, 761, 763], "M": [30, 46, 51, 51, 56, 60, 64, 64, 80, 81, 81, 84, 98, 98, 105, 108, 120, 120, 128, 128, 128, 133, 156, 157, 162, 162, 169, 169, 176, 209, 216, 216, 219, 221, 242, 258, 258, 277, 291, 291, 295, 309, 337, 337, 351, 353, 418, 418, 439, 467, 467, 470, 474, 490, 515, 515, 611, 627, 636, 636, 663, 706, 719, 719, 741, 772], "A": [33, 55, 55, 55, 62, 68, 72, 80, 80, 90, 90, 90, 93, 93, 111, 114, 118, 118, 125, 125, 132, 141, 147, 147, 152, 171, 171, 173, 178, 201, 216, 228, 228, 233, 240, 260, 260, 279, 288, 288, 290, 306, 324, 324, 332, 346, 427, 427, 439, 449, 463, 463, 487, 500, 500, 506, 614, 622, 658, 658, 664, 715, 718, 718, 731, 771], "Z": [39, 39, 63, 66, 66, 67, 71, 71, 80, 82, 88, 88, 97, 104, 114, 115, 115, 116, 125, 130, 130, 132, 139, 149, 169, 169, 173, 175, 186, 186, 226, 226, 226, 228, 247, 247, 261, 271, 288, 294, 294, 299, 324, 324, 337, 342, 425, 437, 453, 453, 457, 466, 472, 472, 502, 524, 628, 628, 655, 655, 661, 677, 727, 742, 753, 753], "R": [41, 49, 57, 63, 68, 69, 70, 74, 75, 85, 87, 89, 96, 96, 111, 112, 117, 123, 126, 131, 131, 136, 141, 146, 164, 169, 172, 174, 187, 189, 219, 224, 230, 235, 247, 247, 260, 275, 285, 288, 298, 300, 323, 329, 333, 343, 427, 429, 452, 457, 458, 461, 474, 490, 500, 518, 617, 628, 655, 661, 663, 694, 718, 722, 756, 761]}, "dispersion_cm-1": {"(ζ, 0, 0)": {"ζ = 0": [0, 0, 0, 53, 62, 71, 77, 78, 83, 85, 88, 88, 93, 93, 105, 119, 120, 122, 126, 126, 131, 132, 151, 157, 158, 161, 169, 181, 183, 187, 209, 210, 218, 219, 250, 260, 263, 277, 286, 295, 296, 298, 337, 339, 350, 356, 414, 438, 448, 449, 464, 465, 476, 490, 518, 522, 617, 631, 635, 646, 662, 679, 721, 731, 755, 766], "ζ = 1/4*": [17, 21, 31, 49, 61, 70, 74, 76, 79, 83, 87, 91, 92, 94, 105, 117, 120, 121, 126, 127, 133, 133, 146, 151, 159, 168, 170, 173, 185, 195, 210, 211, 217, 223, 245, 260, 261, 278, 286, 294, 297, 299, 337, 340, 351, 355, 415, 429, 448, 456, 464, 465, 475, 486, 517, 524, 616, 631, 635, 646, 662, 680, 722, 727, 758, 765], "ζ = 1/2": [27, 29, 46, 49, 58, 69, 70, 72, 76, 82, 85, 92, 92, 95, 106, 114, 120, 121, 126, 127, 134, 135, 141, 150, 160, 167, 171, 173, 187, 198, 211, 214, 214, 228, 242, 258, 260, 279, 286, 295, 297, 299, 337, 342, 351, 354, 418, 421, 448, 459, 466, 466, 478, 478, 516, 525, 615, 631, 635, 647, 662, 682, 722, 723, 761, 763]}, "(ζ, ζ, 0)": {"ζ = 0": [0, 0, 0, 53, 62, 71, 77, 78, 83, 85, 88, 88, 93, 93, 105, 119, 120, 122, 126, 126, 131, 132, 151, 157, 158, 161, 169, 181, 183, 187, 209, 210, 218, 219, 250, 260, 263, 277, 286, 295, 296, 298, 337, 339, 350, 356, 414, 438, 448, 449, 464, 465, 476, 490, 518, 522, 617, 631, 635, 646, 662, 679, 721, 731, 755, 766], "ζ = 1/4*": [23, 26, 39, 48, 61, 69, 71, 74, 76, 82, 85, 88, 94, 97, 104, 113, 120, 123, 126, 128, 133, 136, 144, 152, 162, 167, 170, 173, 179, 204, 210, 213, 217, 223, 242, 260, 261, 278, 287, 293, 296, 304, 337, 339, 351, 355, 416, 425, 445, 462, 464, 467, 479, 484, 515, 522, 614, 630, 635, 641, 662, 689, 721, 723, 751, 770], "ζ = 1/2": [30, 46, 51, 51, 56, 60, 64, 64, 80, 81, 81, 84, 98, 98, 105, 108, 120, 120, 128, 128, 128, 133, 156, 157, 162, 162, 169, 169, 176, 209, 216, 216, 219, 221, 242, 258, 258, 277, 291, 291, 295, 309, 337, 337, 351, 353, 418, 418, 439, 467, 467, 470, 474, 490, 515, 515, 611, 627, 636, 636, 663, 706, 719, 719, 741, 772]}, "(0, 0, ζ)": {"ζ = 0": [0, 0, 0, 53, 62, 62, 78, 78, 78, 85, 88, 88, 88, 94, 105, 119, 119, 120, 126, 131, 131, 142, 152, 157, 158, 158, 169, 181, 183, 183, 209, 209, 218, 219, 250, 260, 260, 277, 286, 295, 296, 296, 337, 337, 353, 356, 414, 440, 448, 448, 464, 467, 476, 476, 490, 533, 631, 631, 646, 646, 662, 688, 721, 736, 755, 755], "ζ = 1/4*": [23, 23, 51, 64, 65, 65, 75, 75, 79, 82, 91, 94, 98, 98, 106, 110, 110, 121, 123, 130, 130, 140, 148, 151, 162, 162, 171, 175, 184, 184, 219, 219, 222, 228, 252, 255, 255, 275, 290, 295, 295, 295, 329, 329, 343, 350, 420, 440, 452, 452, 458, 468, 473, 473, 496, 529, 629, 629, 651, 651, 662, 682, 725, 739, 754, 754], "ζ = 1/2": [39, 39, 63, 66, 66, 67, 71, 71, 80, 82, 88, 88, 97, 104, 114, 115, 115, 116, 125, 130, 130, 132, 139, 149, 169, 169, 173, 175, 186, 186, 226, 226, 226, 228, 247, 247, 261, 271, 288, 294, 294, 299, 324, 324, 337, 342, 425, 437, 453, 453, 457, 466, 472, 472, 502, 524, 628, 628, 655, 655, 661, 677, 727, 742, 753, 753]}}, "density_of_states": {"bin_width_cm-1": 40, "percent_of_modes": [2, 11, 13, 11, 8, 7, 6, 6, 6, 0, 3, 7, 4, 1, 0, 3, 4, 3, 4, 1]}, "mean_frequency_cm-1": 292, "mean_frequency_by_element_cm-1": {"Cu": 197, "Te": 173, "Cl": 151, "O": 434}, "debye_temperature_of_the_mean_frequency_K": 561, "widest_gap_cm-1": 78, "branch_groups": [{"branches": 37, "range_cm-1": [0, 263], "kinetic_energy_percent": {"Te": 28, "Cl": 26, "Cu": 24, "O": 22}}, {"branches": 5, "range_cm-1": [271, 309], "kinetic_energy_percent": {"O": 49, "Cl": 30, "Cu": 17}}, {"branches": 4, "range_cm-1": [323, 356], "kinetic_energy_percent": {"O": 38, "Cu": 37, "Cl": 20}}, {"branches": 10, "range_cm-1": [414, 533], "kinetic_energy_percent": {"O": 86}}, {"branches": 5, "range_cm-1": [611, 664], "kinetic_energy_percent": {"O": 92}}, {"branches": 5, "range_cm-1": [677, 772], "kinetic_energy_percent": {"O": 93}}], "zero_point_energy_meV_per_atom": 54.3, "vibrational_free_energy_meV_per_atom": {"50 K": 54, "100 K": 51, "200 K": 36, "298 K": 12, "600 K": -97, "1000 K": -300}, "vibrational_entropy_J_per_K_mol_atoms": {"50 K": 3.3, "100 K": 9.2, "200 K": 19.1, "298 K": 26.6, "600 K": 42.1, "1000 K": 54.4}, "isochoric_heat_capacity_J_per_K_mol_atoms": {"50 K": 5.7, "100 K": 11.2, "200 K": 17.3, "298 K": 20.4, "600 K": 23.5, "1000 K": 24.4}, "isochoric_specific_heat_at_298_K_J_per_g_K": 0.421, "mean_on_site_force_constant_N_per_m": {"Cu": 200, "Te": 407, "Cl": 66, "O": 218}, "rms_displacement_along_one_axis_at_298_K_Å": {"Cu": 0.111, "Te": 0.103, "Cl": 0.159, "O": 0.121}, "rms_displacement_along_one_axis_at_0_K_Å": {"Cu": 0.046, "Te": 0.037, "Cl": 0.067, "O": 0.062}, "rms_displacement_by_axis_at_298_K_Å": {"Cu": {"c": 0.087, "perpendicular to c": 0.121}, "Te": {"c": 0.087, "perpendicular to c": 0.11}, "Cl": {"c": 0.146, "perpendicular to c": 0.165}, "O": {"c": 0.095, "perpendicular to c": 0.133}}}, "ground_state": {"method": "r²SCAN", "program": "dft", "energy_above_hull_meV_per_atom": 0, "magnetic_order": "antiferromagnetic"}, "notes_on_the_results": {"notes": ["The zone's boundary is listed only where a wave doubles the cell. The softest mode there has 39% of its kinetic energy on Te, 31% on Cu, 15% on O and 15% on Cl, and moves the atoms mostly perpendicular to c.", "The forces are those of its calculated antiferromagnetic order at 0 K.", "The remaining notes are on the crystal's structure and ground state.", "Without a U, the gap in r²SCAN of a compound with moments on an open d shell can be several times too narrow."]}, "run_times": {"this_property": ["r²SCAN single point, 152 runs (spin-polarised): from 27 s (44 atoms, 32 k-points) to 4.7 min (88 atoms, 16 k-points) on 16 vCPUs, summing to 5.0 h.", "PBEsol+U single point, 2 runs (44 atoms, 16 k-points, spin-polarised): 46 to 47 s each on 4 vCPUs (Intel Xeon).", "PBEsol+U single point (44 atoms, 4×4×4 k-mesh, spin-polarised): 44 s on 16 vCPUs (Intel Xeon).", "PBEsol+U search for the lowest filling of the orbitals (44 atoms, 4 k-points, spin-polarised, light settings): 1.8 min on 4 vCPUs (Intel Xeon).", "PBEsol+U relaxation (44 atoms, 16 k-points, spin-polarised, 8 steps): 48 s on 16 vCPUs (Intel Xeon).", "PBEsol+U single point with band energies, 2 runs (44 atoms, 4×4×4 k-mesh, spin-polarised): 94 s (bands at 29 k-points) and 2.4 min (bands at 31 k-points) on 16 vCPUs (Intel Xeon).", "PBEsol+U DFPT permittivity and Born charges with their ground state (44 atoms, 3×3×3 k-mesh, further k-points of its own for the field's response, spin-polarised): 2.1 min on 16 vCPUs (Intel Xeon).", "phonopy, phonon spectrum and thermal properties from given force constants (22 atoms): 3 s on 4 vCPUs (AMD EPYC).", "phonopy, phonon density of states from given force constants (22 atoms): 2 s on 4 vCPUs (AMD EPYC).", "phonopy, phonon dispersion from given force constants (22 atoms): 1 s on 4 vCPUs (AMD EPYC).", "Together these used 82 vCPU-hours."]}}